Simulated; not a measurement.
{"formula": "CaIn3", "space_group": "P6_3/mmc", "property": "optical response and colour of a metal", "method": {"name": "r²SCAN", "program": "dft", "known_error": "In our tests on 21 metals, its reflectance near 633 nm missed the measured one by 4 percentage points in the median, but by 19 to 28 in copper, TiN and AuAl₂, and in an earlier test by 38 in VN."}, "notes": ["The spectrum is that of independent particles, without local fields or spin–orbit coupling. The free electrons' damping isn't calculated, but taken as 0.1 eV. The transitions between bands are smeared by 0.1 eV, and their lifetimes, which would smooth peaks and dips, are left out.", "A reflectance is a flat surface's at normal incidence, and the colour is that of its mirror reflection in daylight. They and ε are means over polarisations. The film is free-standing and has that mean ε, and the sunlight is AM1.5G. The sphere is far smaller than the wavelength, and a value for a range is a mean over photon energy. The dip is the lowest clear local minimum from 390 to 750 nm, and its place is only rough.", "The lowest plasmon is taken as the first energy at which ε₁ rises through zero with an ε₂ under 2, or under 5 if that zero is sharp. The strongest peak of energy loss can lie far higher. Over 8 eV ε₁ often grazes zero, so the plasmon can be many eV wide, and another zero could have counted. Its energy hasn't been tested against measurement."], "structure": {"cell": {"a": 6.756, "c": 5.244}, "sites": [["Ca", "2c", "1/3", "2/3", 0.25], ["In", "6h", 0.8408, 0.6816, 0.25]], "relaxed_in": "r²SCAN", "starting_structure": "a guess, made by putting other elements into another crystal's structure, and relaxing or resizing it with learned potentials"}, "values": {"unscreened_plasma_energy_of_free_electrons_eV": 5.7, "least_unscreened_plasma_energy_over_polarisations_eV": 5.58, "polarisation_of_plasmon_and_onset": "none, as they are those of the mean ε", "lowest_plasmon_eV": 11.33, "interband_onset_eV": null, "reflectance_percent": {"450 nm": 73, "550 nm": 79, "633 nm": 81, "650 nm": 81}, "permittivity_at_633_nm": {"ε1": -25, "ε2": 17}, "dip_in_reflectance": {"wavelength_nm": 390, "reflectance_percent": 65}, "interband_ε2": {"0.5 eV": 100, "0.75 eV": 77, "1 eV": 71, "1.25 eV": 52, "1.5 eV": 31, "2 eV": 16, "3 eV": 7.9, "5 eV": 3.9}, "plasmonic_quality_−ε1/ε2_at_633_nm": 1.5, "colour_CIELAB": {"L*": 91, "a*": 0, "b*": 5, "C*": 5}, "sunlight_absorbed_by_an_opaque_piece_percent": 21, "daylight_through_a_10_nm_film_percent": 23, "width_of_hyperbolic_range_eV": 0.0, "absorption_of_a_small_sphere_in_water_um2_per_um3": {"400 to 700 nm": 13, "700 to 1350 nm": 2.1}, "mean_interband_ε2_from_800_to_2500_nm": 65}, "ground_state": {"method": "r²SCAN", "program": "dft", "energy_above_hull_meV_per_atom": 46, "magnetic_order": "none"}, "notes_on_the_results": {"notes": ["The free electrons' plasma energy is 5.70 eV (5.6 across c and 5.9 along c). With the transitions between bands, the lowest plasmon lies at 11.33 eV, where the mean ε₁ rises through zero and ε₂, with the free electrons' part, is 0.15.", "The mean ε₂ of the transitions between bands is already over 1 at 0.3 eV, the lowest energy that is looked at, so no onset is given. A clear window, in which it stays under 1 just above the plasmon, is looked for only where the plasmon lies under 5 eV.", "The absorption of a small sphere of it in water has no strong, clear peak between 0.5 and 5 eV, but rises to 125 μm² per μm³ by 5 eV. The sphere's plasmon needs ε₁ near −3.5 and a small ε₂.", "The remaining notes are on the crystal's structure and ground state.", "Another structure of this formula, one built by analogy with a form of EuIn₃, in space group Pm-3m, lies 17 meV per atom below the crystal."]}, "run_times": {"this_property": ["r²SCAN single point with independent-particle optics (8 atoms, 441 k-points, 118 bands, k·p interpolation between the k-points): 67 s on 4 vCPUs (AMD EPYC)."]}}